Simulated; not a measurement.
{"formula": "K3NpPu2O9", "space_group": "P-3m1", "property": "magnetic ground state among collinear orders", "method": {"name": "r²SCAN", "program": "dft", "known_error": "On compounds of Ce, Yb and the actinides in our tests, it told rightly whether a magnet has a net moment or is an antiferromagnet in 29 of 41, and gave moments to 30 of 43 that have no magnetic order."}, "notes": ["The moments are spins alone, and a site's is that within a sphere whose radius is about 0.4 of its atom's shortest bond.", "A label such as O1 counts that element's sites, in the structure's order.", "The values with spin–orbit coupling rest on a further run, with no atom moved and the spins started along c. All the others leave it out. A small change in an actinide's spin doesn't show that the coupling matters little.", "A partly filled 5f shell has several states in r²SCAN, and a calculation can end in one that is up to 0.1 eV per atom above the lowest, with another gap and another ranking of the magnetic orders.", "The moments on neptunium and plutonium are the spins alone, without the orbital moment, which opposes the spin and is usually as large or larger. The real moments on neptunium and plutonium, and their order, may be quite different, or they may vanish.", "The fillings of the 5f orbitals in these states weren't compared, so some of the difference between them may not be a coupling of the spins.", "r²SCAN puts the filled 5f levels of neptunium and plutonium too high and the empty ones too low, so the real gap may be much wider than r²SCAN's, as it was by 1.5 to 2 eV in our tests of three dioxides."], "caution": "Some of these results are doubtful; see the notes after them.", "structure": {"cell": {"a": 6.039, "c": 7.429}, "sites": [["K", "1a", 0, 0, 0], ["K", "2d", "1/3", "2/3", 0.3323], ["Np", "1b", 0, 0, 0.5], ["Pu", "2d", "1/3", "2/3", 0.8341], ["O", "3e", 0.5, 0, 0], ["O", "6i", 0.1618, 0.8382, 0.6599]], "relaxed_in": "r²SCAN", "starting_structure": "a calculated one from the Alexandria database"}, "values": {"magnetic_order": "antiferromagnetic", "kind_of_order_is_decided_in_this_method": true, "net_moment_μB_per_formula_unit": 0.0, "site_moments_μB": {"Np": [1.04, -1.04], "Pu": [3.42, -3.42, 2.74, -2.74], "O1": [0.05, -0.05, 0.0], "O2": [0.06, -0.06, 0.0]}, "with_spin_orbit": {"sizes_of_spin_moments_μB": {"Np": 0.96, "Pu": {"from": 2.64, "to": 3.22}}}, "without_it_on_the_same_k_points": {"sizes_of_spin_moments_μB": {"Np": 1.04, "Pu": {"from": 2.74, "to": 3.42}}}, "list_of_orders": [{"order": "the ground state's order (spins opposed in 1/3 of the Pu–Pu pairs at 4.26 Å and half of the Np–Pu pairs at 4.27 Å)", "energy_meV_per_magnetic_atom": -33}, {"order": "spins opposed in all of the Pu–Pu pairs at 4.26 Å and all of the Np–Pu pairs at 4.27 Å", "energy_meV_per_magnetic_atom": -23}, {"order": "spins opposed in 1/3 of the Pu–Pu pairs at 4.26 Å and 2/3 of the Np–Pu pairs at 4.27 Å", "energy_meV_per_magnetic_atom": -20}, {"order": "Np opposed to Pu (spins opposed in none of the Pu–Pu pairs at 4.26 Å and all of the Np–Pu pairs at 4.27 Å)", "energy_meV_per_magnetic_atom": -13.8}, {"order": "parallel spins", "energy_meV_per_magnetic_atom": 0}]}, "ground_state": {"method": "r²SCAN", "program": "dft", "energy_above_hull_meV_per_atom": 45}, "notes_on_the_results": {"notes": ["By their coarse meshes of k-points, the list's energies can be several meV off.", "Spins are opposed in 1/3 of the Pu–Pu pairs at 4.27 Å and in half of the Np–Pu pairs at 4.28 Å. The spins form (100) layers 1.7 Å apart, three up and three down. The pairs that O bridges at over 140° are Pu–O–Pu at 4.27 Å (180°), 1/3 opposed; and Np–O–Pu at 4.28 Å (179°), half opposed.", "This is the lowest state found from 12 collinear starts. The list's distances and energies, per Np or Pu atom, are from rougher runs with fewer k-points, on the structure relaxed from parallel spins. With the two compared states relaxed and with the full k-points, this state lies 73 meV per Np or Pu atom below parallel spins. The list leaves out further states, from −10.3 up. In the list, the states at −23, −20, −13.8 and 0 are metals.", "In its magnetic order, a distortion shifts atoms by up to 0.06 Å, which is averaged out in the structure that is given. Before that averaging, half of Pu has 6 O (1 at 2.09, 2 at 2.10 and 3 at 2.18 Å) and half has 6 O (3 at 2.17 and 3 at 2.25 Å); Np has 6 O (1 at 2.04, 2 at 2.05 and 3 at 2.09 Å)."]}}